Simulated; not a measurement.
{"formula": "Tl2NiCl3F", "space_group": "Immm", "property": "relaxed structure and formation energy", "method": {"name": "r²SCAN+U (U = 2.4 eV on Ni)", "program": "our DFT code", "known_error": "On oxides and halides with a U in our tests, it missed measured formation enthalpies by 0.03 eV per atom and volumes by 1% on average. Its competing phases and elements may have used any of our builds. Put on one zero, their energies agreed within 0.13 meV per atom in nine of ten, but about one magnetic run in fifty ended in another state."}, "notes": ["A learned potential took the relaxation's first steps, and DFT finished it. No distortion of lower symmetry was looked for, except any that an order of spins or orbitals brings, so the crystal may be unstable against one.", "The values with spin–orbit coupling rest on a further run, with no atom moved and the spins started along c. All the others leave it out. In our tests on six compounds, our DFT code and VASP differed by 0.01 eV per atom on average in the coupling's effect on the formation energy.", "The hull is built from a list of measured and predicted phases of these elements, in the same method. Most of those were relaxed by a learned potential and then loosely by DFT, which in a few left the potential's cell as it was.", "The energies of the metals with a U, and of O₂, F₂ and Cl₂, each have a shift that is fitted to measured formation enthalpies.", "In our tests on fluorides of Cr and Co, the method favoured the metal's higher valence by about 0.2 eV per metal atom, which bears on the energy above the hull.", "A label such as Cl1 counts that element's sites, in the structure's order.", "The formation energy is relative to hcp Tl, Ni's fitted energy, Cl₂'s fitted energy and F₂'s fitted energy.", "Our list of phases has no other structure of this formula, so none was compared.", "Its gap is called direct or indirect in the zone of the magnetic cell, which is twice as large as the crystal's primitive cell and folds its bands.", "In our tests on five chlorides and bromides, the gap in r²SCAN with a U was up to 1.5 eV too narrow. We have tested no fluoride, whose gap may be several eV too narrow.", "r²SCAN+U can choose the wrong magnetic order, or give one to a crystal that really has none."], "structure": {"cell": {"a": 4.026, "b": 5.015, "c": 16.389}, "sites": [["Tl", "4i", 0, 0, 0.3529], ["Ni", "2a", 0, 0, 0], ["Cl", "2d", 0.5, 0, 0.5], ["Cl", "4i", 0, 0, 0.1467], ["F", "2b", 0, 0.5, 0.5]], "relaxed_in": "r²SCAN+U (U = 2.4 eV on Ni)", "before_relaxation": {"source": "a calculated one from the Alexandria database", "space_group": "Immm", "cell": {"a": 4.087, "b": 5.088, "c": 16.57}, "sites": [["Tl", "4i", 0, 0, 0.3534], ["Ni", "2a", 0, 0, 0], ["Cl", "2d", 0.5, 0, 0.5], ["Cl", "4i", 0, 0, 0.1472], ["F", "2b", 0, 0.5, 0.5]]}}, "values": {"formation_energy_eV_per_atom": -1.36, "energy_above_hull_meV_per_atom": 30, "band_gap_eV": 2.62, "gap_is_direct": true, "least_direct_gap_eV": 2.62, "density_g_per_cm3": 5.95, "volume_Å3_per_atom": 23.64, "magnetic_order": "antiferromagnetic", "kind_of_order_is_decided_in_this_method": true, "net_moment_μB_per_formula_unit": 0.0, "formation_energy_with_spin_orbit_eV_per_atom": -1.308, "band_gap_with_spin_orbit_eV": 2.59, "dimensions_of_bonding": 3, "is_polar": false, "nearest_neighbours_Å": {"Ni–F": 2.01, "Ni–Cl": 2.41, "Tl–Cl": 3.14}, "neighbours": {"Tl": "7 Cl (2 at 3.14, 4 at 3.22 and 1 at 3.38 Å)", "Ni": "2 F at 2.01 Å (180° apart) and 4 Cl (2 at 2.41 and 2 at 2.51 Å) [NiF₂Cl₄ octahedron]", "Cl1": "2 Ni at 2.51 Å (180° apart) and 4 Tl at 3.14 Å", "Cl2": "1 Ni at 2.41 Å and 5 Tl (4 at 3.22 and 1 at 3.38 Å)", "F": "2 Ni at 2.01 Å (180° apart)"}, "shortest_distances_of_other_pairs_Å": {"Tl–F": 3.48}, "lowest_mixture_of_other_formulas": [{"formula": "TlCl", "space_group": "Cmcm", "share_of_atoms": 0.429, "formation_energy_eV_per_atom": -1.166, "structure_is_from": "the Materials Project"}, {"formula": "TlNiCl3", "space_group": "P6_3/mmc", "share_of_atoms": 0.357, "formation_energy_eV_per_atom": -1.107, "structure_is_from": "the Materials Project"}, {"formula": "NiF2", "space_group": "P4_2/mnm", "share_of_atoms": 0.214, "formation_energy_eV_per_atom": -2.309, "structure_is_from": "the Materials Project"}], "energy_above_that_mixture_meV_per_atom": 30}, "notes_on_the_results": {"notes": ["Through its 7 Cl, Tl shares faces with 2 Tl, edges with 7 Tl and 4 Ni, and corners with 6 Tl and 1 Ni. Through its 4 Cl and 2 F, Ni shares edges with 8 Tl, and corners with 2 Tl and 4 Ni (Ni–F/Cl–Ni 180°).", "Occupations of the d shells' natural orbitals, out of 1 for each spin, with U = 2.4 eV on Ni: Ni, majority 1.00 × 4, 0.99 and minority 1.00 × 3, 0.15, 0.12."]}, "run_times": {"relaxation_and_ground_state": ["The learned potential PET-OMat, first guess at the structure, which DFT may not use (7 atoms): 10 s on 4 vCPUs (AMD EPYC).", "Our DFT code, r²SCAN+U single point, 13 runs: from 8 s (7 atoms, 36 k-points, light settings) to 18 s (14 atoms, 30 k-points, spin-polarised, light settings) on 4 vCPUs (Intel Xeon), summing to 3.1 min.", "Our DFT code, r²SCAN+U search for the lowest filling of the orbitals (7 atoms, 15 k-points, spin-polarised, light settings): 25 s on 4 vCPUs (Intel Xeon).", "Our DFT code, r²SCAN+U relaxation (7 atoms, 64 k-points, spin-polarised, 6 steps): 32 s on 4 vCPUs (Intel Xeon).", "Our DFT code, r²SCAN+U relaxation, 2 runs (spin-polarised, 4 steps): 21 s (14 atoms, 135 k-points) and 28 s (7 atoms, 240 k-points) on 16 vCPUs (Intel Xeon).", "Our DFT code, r²SCAN+U single point with band energies, 2 runs (14 atoms, 135 k-points, spin-polarised): 24 s (bands at 74 k-points) and 32 s (bands at 26 k-points) on 16 vCPUs (Intel Xeon).", "Our DFT code, r²SCAN+U single point with band energies (14 atoms, 20 k-points, bands at 13 k-points, spin-polarised): 24 s on 4 vCPUs (Intel Xeon).", "Our DFT code, r²SCAN+U+SOC single point with band energies (14 atoms, 20 k-points, bands at 13 k-points): 21 s on 16 vCPUs (Intel Xeon).", "Together these used 52 vCPU-minutes."]}}